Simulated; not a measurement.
{"formula": "CrTa4Se4", "space_group": "Pbam", "property": "Bader charges", "method": {"name": "r²SCAN+rVV10, with Bader's analysis of the density", "program": "our DFT code", "known_error": "In our tests on over 100 crystals, our DFT code's and VASP's mean charges of an element differed by 0.01 e in the median, and by about 0.3 e at most, in perchlorates, where our DFT code's match a calculation with all the electrons."}, "notes": ["A Bader charge is not an oxidation state: in a salt it's usually smaller, and in an alloy it also counts how the atoms share the space.", "Our own script averages the atoms' charges, and gives any maximum of the density on a bond between two like atoms of a non-metal or metalloid to those atoms.", "Electrons between the atoms, as in an electride, count as an atom's unless the density has a maximum there.", "The values leave out spin–orbit coupling.", "The remaining notes are on the crystal's structure and ground state.", "r²SCAN puts the magnetic metals Cr, Fe and Co too low in energy beside many of their compounds, so this crystal's energy above the hull may be too high."], "caution": "The crystal's structure or ground state is in some doubt; see the notes after the results.", "structure": {"cell": {"a": 9.892, "b": 17.425, "c": 4.678}, "sites": [["Cr", "4e", 0, 0, 0.25], ["Ta", "4g", 0.0815, 0.1265, 0], ["Ta", "4g", 0.2235, 0.954, 0], ["Ta", "4h", 0.1005, 0.8781, 0.5], ["Ta", "4h", 0.2155, 0.0571, 0.5], ["Se", "4g", 0.1584, 0.8067, 0], ["Se", "4g", 0.1575, 0.5905, 0], ["Se", "4h", 0.1276, 0.201, 0.5], ["Se", "4h", 0.1457, 0.4267, 0.5]], "relaxed_in": "r²SCAN+rVV10", "starting_structure": "a guess, made by putting other elements into another crystal's structure, and relaxing or resizing it with learned potentials"}, "values": {"mean_charges_e": {"Cr": -0.47, "Ta": 1.07, "Se": -0.96}, "mean_basin_volumes_Å3": {"Cr": 12.2, "Ta": 15.3, "Se": 31.7}}, "ground_state": {"method": "r²SCAN+rVV10", "program": "our DFT code", "energy_above_hull_meV_per_atom": 37, "magnetic_order": "none"}, "notes_on_the_results": {"notes": ["The remaining notes are on the crystal's structure and ground state.", "The crystal's relaxation moved far from the starting structure.", "Spin–orbit coupling takes the ground state's density of states at the Fermi level from 0.17 to 0.21 per eV per atom."]}, "run_times": {"this_property": ["Our DFT code, r²SCAN+rVV10 single point with Bader charges (36 atoms, 165 k-points): 84 s on 16 vCPUs (AMD EPYC)."]}}